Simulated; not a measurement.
{"material": "amorphous Hf₈₃La₁₂Al₅ oxide", "family": "amorphous high-κ oxides", "design": {"base": "Hf", "second": "La", "second_percent": 12, "third": "Al", "third_percent": 5, "fourth": null, "fourth_percent": 0, "nitrogen": 0}, "nominal_atomic_percent": {"Al": 1.72, "Hf": 28.47, "La": 4.12, "O": 65.69}, "method": "One cell of this glass, which learned potentials quenched from the melt and DFT then relaxed. One cell's values scatter about the glass's. Springs kept the hot anions from pairing. So fast a quench leaves more disorder than a real glass has, and the composition may really crystallise or unmix. VASP then calculated the cells in r²SCAN+rVV10 at one k-point, without spin. A cell counts as relaxed if no force is over 0.15 eV/Å. A learned potential proposes how the ions follow a strain or a field, and directions in which it slides are pinned. That can leave one cell's modulus a fifth too high. The moduli are Voigt's averages, an upper bound. Neighbours are counted within 1.32 times the cation's usual distance to its three nearest anions, and their means are over the cations. The mean bond length averages each kind of bond's median. The formation energy is from the elements' crystals and molecules, whose runs had their own cutoff and k-meshes, with no correction. The electrons' responses are plain r²SCAN's. The spectrum is of independent electrons on a finer mesh, with the empty bands raised by HSE06's shift. Tauc's line is fitted where α is 30,000 to 200,000 per cm, and no gap is given where it ends well below the cells' lowest transitions. The index is at 633 nm, from ε∞ in a finite field, with that spectrum's dispersion.", "check_against_measurements": {"summary": "Against measurements on dense films and bulk glasses of oxides and oxynitrides, this method's mean error, and its root-mean-square error in a change, were: density 1% low and 5% (45 cases); Young's modulus 18% low and 21% (29 cases); index 1% high and 3% (34 cases); dielectric constant κ 3% low and 37% (76 cases); Tauc gap 13% low and 23% (31 cases, and 1 with no value). Over amorphous materials of all sorts, they were 1% high and 2% for 50 bond lengths, and 1% high and 13% for 53 coordination numbers. No formation energy or thermal conductivity was compared.", "properties": {"density": {"bar": "met", "least_change_taken_as_resolved": "12%"}, "Young's modulus": {"bar": "missed, with an error in a change of 21% (23% among films), against a bar of 11% and 64% for predicting no change", "least_change_taken_as_resolved": "26%"}, "refractive index": {"bar": "missed, with an error in a change of 4.1% among films, against a bar of 3.5% and 19% for predicting no change", "least_change_taken_as_resolved": "7%"}, "dielectric constant κ": {"bar": "missed, with an error in a change of 37% (45% among films), against a bar of 15% and 90% for predicting no change", "least_change_taken_as_resolved": "57%"}, "Tauc gap": {"bar": "missed, with an error in a change of 23%, against a bar of 9% and 39% for predicting no change", "least_change_taken_as_resolved": "26%"}, "mean bond length": {"bar": "missed, with an error in a change of 2.7% among films, against a bar of 2% and 22% for predicting no change", "least_change_taken_as_resolved": "4%"}, "mean coordination number": {"bar": "missed, with an error in a change of 13% (15% among films), against a bar of 10% and 69% for predicting no change", "least_change_taken_as_resolved": "17%"}}}, "atoms_in_the_cell": {"Al": 2, "Hf": 29, "La": 4, "O": 67}, "density_g_per_cm3": 8.648, "youngs_modulus_gpa": 155.725, "mean_coordination": 6.429, "mean_bond_length_angstrom": 2.147, "formation_energy_ev_per_atom": -3.724, "bulk_modulus_gpa": 129.645, "shear_modulus_gpa": 59.903, "failures": [], "structure_from_the_learned_potential": {"cubic_cell_side_angstrom": 10.986, "positions_angstrom": {"Al": [[0.981, 9.465, 3.969], [10.709, 6.615, 4.139]], "Hf": [[8.617, 5.665, 1.764], [5.836, 4.858, 3.315], [0.179, 1.706, 5.259], [6.143, 10.341, 6.865], [5.45, 0.891, 2.069], [6.05, 8.381, 3.602], [8.568, 10.806, 4.356], [2.612, 2.64, 3.702], [4.113, 5.52, 5.681], [0.138, 2.297, 1.249], [7.94, 1.237, 9.641], [0.527, 5.863, 9.395], [7.952, 4.564, 9.414], [5.715, 7.185, 0.723], [5.029, 10.843, 10.049], [2.8, 1.925, 10.975], [10.936, 7.833, 0.931], [3.708, 10.596, 4.675], [3.266, 8.251, 9.49], [6.249, 7.459, 8.384], [3.025, 9.37, 1.621], [0.677, 4.964, 6.108], [10.691, 2.824, 8.545], [8.17, 9.24, 0.312], [8.293, 2.502, 2.533], [9.306, 8.162, 8.191], [3.974, 5.067, 8.767], [1.216, 8.182, 6.651], [5.608, 3.76, 0.159]], "La": [[8.204, 3.973, 5.794], [2.964, 1.894, 7.27], [2.492, 5.749, 2.143], [0.355, 10.409, 9.621]], "O": [[3.641, 3.772, 10.249], [7.428, 8.681, 7.328], [6.316, 0.602, 8.572], [0.088, 8.144, 4.871], [4.837, 5.198, 1.401], [8.849, 9.809, 9.402], [7.711, 0.24, 6.032], [2.293, 6.367, 6.221], [6.667, 8.786, 1.633], [10.649, 10.771, 4.492], [7.183, 5.331, 0.237], [8.936, 7.29, 0.554], [0.992, 2.842, 10.273], [8.385, 2.906, 8.243], [7.267, 0.661, 2.978], [3.741, 4.367, 3.861], [4.266, 1.471, 3.554], [5.283, 9.28, 5.338], [7.97, 6.259, 8.257], [6.188, 2.966, 2.168], [7.843, 9.0, 4.137], [4.978, 9.247, 8.459], [10.927, 6.649, 7.483], [1.902, 8.788, 10.937], [7.519, 2.841, 10.73], [0.601, 2.274, 3.298], [1.296, 8.287, 2.466], [3.856, 4.032, 7.089], [5.903, 4.375, 9.154], [6.813, 6.527, 2.528], [9.625, 3.884, 1.542], [7.902, 4.428, 3.383], [1.708, 3.337, 5.454], [10.049, 6.792, 2.583], [4.899, 6.429, 7.317], [1.161, 4.309, 8.07], [2.239, 10.47, 3.123], [9.912, 1.306, 9.684], [5.056, 1.837, 0.129], [6.919, 8.039, 10.175], [3.775, 0.202, 0.956], [4.058, 7.621, 1.936], [2.455, 6.443, 9.095], [0.87, 6.025, 0.425], [9.842, 5.582, 5.282], [2.123, 9.148, 8.174], [5.969, 4.441, 5.283], [4.785, 6.719, 9.88], [1.225, 0.72, 0.576], [1.123, 5.55, 4.023], [5.037, 6.669, 4.293], [6.913, 0.025, 0.096], [10.348, 3.285, 6.452], [2.394, 3.071, 1.699], [9.946, 4.594, 9.581], [9.491, 1.286, 1.559], [9.077, 2.061, 4.379], [2.201, 1.051, 5.141], [0.633, 1.332, 7.439], [3.302, 0.715, 9.356], [10.587, 9.296, 7.323], [10.091, 9.639, 0.805], [2.28, 9.279, 5.311], [10.678, 7.757, 9.732], [4.557, 0.526, 6.327], [4.499, 9.078, 10.939], [4.827, 9.994, 2.967]]}}, "structure_relaxed_by_dft": {"cubic_cell_side_angstrom": 10.961, "positions_angstrom": {"Al": [[0.987, 9.454, 3.951], [10.663, 6.602, 4.129]], "Hf": [[8.595, 5.648, 1.754], [5.823, 4.846, 3.301], [0.167, 1.696, 5.269], [6.133, 10.307, 6.85], [5.44, 0.886, 2.048], [6.033, 8.355, 3.58], [8.563, 10.777, 4.329], [2.596, 2.616, 3.7], [4.091, 5.504, 5.661], [0.127, 2.259, 1.257], [7.951, 1.195, 9.618], [0.524, 5.874, 9.368], [7.937, 4.517, 9.396], [5.697, 7.174, 0.708], [5.024, 10.827, 10.017], [2.792, 1.933, 10.949], [10.913, 7.829, 0.926], [3.713, 10.58, 4.655], [3.266, 8.254, 9.448], [6.24, 7.405, 8.358], [3.024, 9.362, 1.611], [0.658, 4.951, 6.095], [10.677, 2.826, 8.56], [8.148, 9.218, 0.307], [8.265, 2.493, 2.549], [9.277, 8.142, 8.153], [3.937, 5.059, 8.739], [1.217, 8.167, 6.62], [5.593, 3.753, 0.15]], "La": [[8.173, 3.958, 5.795], [2.953, 1.879, 7.248], [2.487, 5.745, 2.155], [0.37, 10.399, 9.565]], "O": [[3.632, 3.773, 10.225], [7.408, 8.646, 7.311], [6.315, 0.593, 8.549], [0.094, 8.126, 4.848], [4.834, 5.197, 1.398], [8.807, 9.853, 9.376], [7.719, 0.204, 6.023], [2.275, 6.355, 6.205], [6.651, 8.767, 1.62], [10.64, 10.742, 4.487], [7.179, 5.301, 0.237], [8.912, 7.275, 0.542], [1.017, 2.861, 10.257], [8.394, 2.858, 8.244], [7.23, 0.664, 2.994], [3.728, 4.342, 3.852], [4.252, 1.459, 3.543], [5.282, 9.257, 5.309], [7.954, 6.211, 8.219], [6.16, 2.957, 2.154], [7.846, 8.967, 4.1], [4.978, 9.219, 8.432], [10.88, 6.64, 7.458], [1.898, 8.787, 10.896], [7.486, 2.814, 10.693], [0.585, 2.256, 3.309], [1.312, 8.273, 2.46], [3.84, 4.017, 7.062], [5.885, 4.4, 9.124], [6.813, 6.514, 2.515], [9.59, 3.843, 1.524], [7.878, 4.412, 3.373], [1.685, 3.314, 5.452], [10.042, 6.761, 2.561], [4.859, 6.42, 7.291], [1.176, 4.313, 8.065], [2.234, 10.477, 3.105], [9.925, 1.355, 9.783], [5.032, 1.839, 0.109], [6.916, 8.013, 10.136], [3.771, 0.207, 0.937], [4.06, 7.606, 1.938], [2.442, 6.46, 9.039], [0.9, 6.039, 0.409], [9.795, 5.577, 5.272], [2.121, 9.148, 8.13], [5.956, 4.445, 5.272], [4.758, 6.71, 9.851], [1.228, 0.71, 0.567], [1.105, 5.53, 4.029], [5.022, 6.646, 4.27], [6.874, 0.039, 0.123], [10.324, 3.288, 6.47], [2.377, 3.056, 1.704], [9.926, 4.598, 9.57], [9.483, 1.224, 1.672], [9.05, 2.051, 4.406], [2.188, 1.036, 5.144], [0.619, 1.313, 7.468], [3.28, 0.707, 9.329], [10.554, 9.281, 7.291], [10.058, 9.624, 0.815], [2.29, 9.251, 5.281], [10.635, 7.764, 9.707], [4.564, 0.532, 6.305], [4.496, 9.056, 10.914], [4.809, 9.965, 2.939]]}}, "run_times": ["melt and quench on the learned potential PET-MAD-S 1.6 (with VASP's single points, to correct its pressure), 6 runs (99 to 102 atoms): 7,175 to 9,389 s each on 4 vCPUs (AMD EPYC, Intel Xeon).", "r²SCAN+rVV10 relaxation in VASP, 6 runs (99 to 102 atoms): 405 to 2,975 s each on 16 vCPUs (AMD EPYC, Intel Xeon).", "r²SCAN response to a field in VASP, 4 runs (99 to 102 atoms): 2,500 to 3,581 s each on 16 vCPUs (AMD EPYC).", "r²SCAN+rVV10 force constants in VASP, 4 runs (99 to 102 atoms): 1,033 to 2,432 s each on 16 vCPUs (AMD EPYC).", "r²SCAN+rVV10 elastic constants in VASP, 6 runs (99 to 102 atoms): 1,447 to 4,260 s each on 16 vCPUs (AMD EPYC, Intel Xeon).", "HSE06 levels in VASP, 4 runs (99 to 102 atoms): 235 to 477 s each on 16 vCPUs (AMD EPYC, Intel Xeon).", "r²SCAN optical spectrum in VASP, 4 runs (99 to 102 atoms): 924 to 1,532 s each on 16 vCPUs (AMD EPYC)."]}